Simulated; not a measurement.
{"formula": "Sr6Y2Al4O15", "space_group": "C2", "property": "point defect", "of": {"defect": "La on Sr's site", "site": ["Sr", "2b", 0, 0.9351, 0.5]}, "method": {"name": "HSE06 supercell at one k-point, with the atoms held where r²SCAN left them after a search in PBEsol, and corrected for its size", "program": "VASP 6.6.1, with our DFT code for the band gap and the permittivities, and pydefect 0.10.1 for the correction", "known_error": "Twenty donors' levels were 0.13 eV from measured ones on average, but the eight deeper than 0.1 eV were 0.3 off and the worst 1.2."}, "notes": ["Where La has a partly filled d or f shell, its levels are less sure, since its structures and spins are r²SCAN's, and a hybrid too can misplace such a shell.", "Only the nearest neighbours are listed, so longer bonds may be left out.", "The remaining notes are on the crystal's structure and ground state.", "The gap in r²SCAN is typically 20 to 30% too narrow, by our tests."], "caution": "Some of these results are doubtful; see the notes after them.", "structure": {"cell": {"a": 17.58, "b": 5.733, "c": 7.697, "beta": 90.75}, "sites": [["Sr", "2a", 0, 0, 0], ["Sr", "2b", 0, 0.9351, 0.5], ["Sr", "4c", 0.1591, 0.5644, 0.9671], ["Sr", "4c", 0.1733, 0.5451, 0.5042], ["Y", "4c", 0.157, 0.0404, 0.2463], ["Al", "4c", 0.0131, 0.5004, 0.2267], ["Al", "4c", 0.1907, 0.0521, 0.7561], ["O", "2a", 0, 0.5037, 0], ["O", "4c", 0.0432, 0.2159, 0.272], ["O", "4c", 0.0706, 0.6136, 0.6918], ["O", "4c", 0.0883, 0.7039, 0.2589], ["O", "4c", 0.1371, 0.0324, 0.9481], ["O", "4c", 0.1592, 0.0398, 0.5372], ["O", "4c", 0.2399, 0.3199, 0.7667], ["O", "4c", 0.2393, 0.3293, 0.2269]], "relaxed_in": "r²SCAN", "starting_structure": "a calculated one from the Materials Project"}, "values": {"host_band_gap_eV": 5.72, "stable_charges": null, "transition_levels": [{"charges": "+1/0", "above_valence_band_eV": null, "below_conduction_band_eV": null}]}, "ground_state": {"method": "r²SCAN", "program": "our DFT code", "energy_above_hull_meV_per_atom": 0, "magnetic_order": "none"}, "notes_on_the_results": {"notes": ["Charges from +1 to −1 were calculated, in a supercell of 81 atoms whose images lie 9.6 Å apart. There, at one k-point, VASP relaxed twelve defect structures with PBEsol, and then, with r²SCAN, the best at each charge that the defect held. A relaxation stops, often at its first step in the second functional, once it is predicted to gain under 4 meV more in the first or 8 meV in the second, and that gain is counted. One that runs out of steps may have up to 50 meV left. The size correction (after Kumagai and Oba) uses a static permittivity of 12 to 21 by axis. Of three sites it is on the one that is lowest at a charge of +1, by 0.36 and 0.40 eV in PBEsol. Its other charges were started only there, and on another site its levels may differ. Of the four sites that Sr has, only three were calculated.", "VASP then ran HSE06 on two of the defect's structures and on the perfect cell, with the atoms held. Those are the states that were stable in r²SCAN or might become so, and the hybrid hasn't tested any other charge. The valence-band top is the perfect cell's highest level, moved by r²SCAN's step from its k-point to the true top, and the gap of 5.7 eV is HSE06's by our DFT code.", "The study in r²SCAN has these doubts. At a charge of 0 the electron settles on La, whose empty 4f levels r²SCAN puts too low, so that charge's energy and levels aren't settled. The hybrid ran only on its structures, so a level beside a charge of 0 isn't settled here either.", "As the Fermi level rises through the gap, the defect's charge seems to go from +1 to 0. (+1/0) isn't settled: at a charge of 0, the study in r²SCAN traps its electron, and the hybrid binds it less than that study does, and by under 0.6 eV if at all, on a structure from that study. It isn't known whether the defect can turn negative.", "Counting from the valence-band top, the study from r²SCAN's energies, in the same gap, has (+1/0) at 5.01 eV. Not all of that study's levels are settled.", "At a charge of +1, it has 8 O at 2.44 to 2.78 Å, where Sr had 8 O at 2.51 to 2.87 Å.", "The study in r²SCAN traps an electron 0.71 eV from the conduction-band bottom, at a charge of 0. Methods can differ by half an eV or more on such a carrier, even on one structure.", "These further numbers aren't settled. A state at a charge of 0 isn't counted, since a carrier is bound less than in the study in r²SCAN. If it is counted, then by HSE06's own states, at +1 and 0, (+1/0) lies 0.51 eV inside the conduction band.", "No starting structure put a second electron into the first one's distortion, so a state with two may lie lower than any here, which would deepen its level or add one.", "HSE06 often makes so wide a gap too narrow, by a few tenths of an eV or, in the widest, by over 2 eV, so levels may lie further from one edge or both than is given, and one just inside the true gap may be missed."]}, "run_times": {"this_property": ["Our DFT code, r²SCAN single point (27 atoms, 24 k-points): 18 s on 4 vCPUs (Intel Xeon).", "Our DFT code, HSE06 single point with band energies (27 atoms, 15 k-points, bands at 3 k-points): 6.9 min on 16 vCPUs (Intel Xeon).", "Our DFT code, r²SCAN single point with band energies (27 atoms, 50 k-points, bands at 4 k-points): 35 s on 16 vCPUs (Intel Xeon).", "Our DFT code, r²SCAN DFPT Γ-point phonons, permittivity and Born charges with their ground state (27 atoms, 24 k-points, 48-point k-mesh for the field's response in a reduced basis): 33 min on 16 vCPUs (Intel Xeon).", "pydefect, finite-size charge corrections, 20 runs: 2 to 5 s each on 4 vCPUs, summing to 53 s.", "Its runs, timed or not, include those on the perfect crystal, and the semilocal search for the defect's structures."]}}